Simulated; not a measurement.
{"formula": "BaSrZrSnO6", "space_group": "F-43m", "property": "spin–orbit splittings at the band edges", "method": {"name": "r²SCAN with spin–orbit coupling", "program": "dft", "known_error": "In our tests on 11 semiconductors with no atom heavier than tellurium, r²SCAN's split-off energies were typically 5% under the measured ones (in Carrier and Wei, arXiv:cond-mat/0403409), while its gaps are usually too narrow, and its spin splittings have had only one test against measurement (Sakano et al., arXiv:1205.3005)."}, "notes": ["The bands, and so the gap, were made self-consistent with spin–orbit coupling, with no atom moved.", "The remaining notes are on the crystal's structure and ground state.", "The gap in r²SCAN is typically 20 to 30% too narrow, by our tests."], "structure": {"cell": {"a": 8.27}, "sites": [["Ba", "4a", 0, 0, 0], ["Sr", "4b", 0.5, 0.5, 0.5], ["Zr", "4c", 0.25, 0.25, 0.25], ["Sn", "4d", 0.75, 0.75, 0.75], ["O", "24g", 0.5016, 0.25, 0.25]], "relaxed_in": "r²SCAN", "starting_structure": "a calculated one from the Materials Project"}, "values": {"r²SCAN_gap_without_the_coupling_eV": 5.04, "r²SCAN_gap_with_the_coupling_eV": 5.04, "valence_top_at": "Γ", "conduction_bottom_at": "X", "valence_split_off_energy_eV": 0.018, "valence_spin_splitting_meV": 0, "conduction_spin_splitting_meV": 0, "conduction_spin_splitting_coefficient_α_eV_Å": "under 0.05"}, "ground_state": {"method": "r²SCAN", "program": "dft", "energy_above_hull_meV_per_atom": 20, "magnetic_order": "none"}, "notes_on_the_results": {"notes": ["Without the coupling, the valence edge at Γ is a threefold level. With it, the edge there is fourfold, counting spins, and a twofold level lies 18 meV lower, which is the split-off energy.", "Without the coupling, the conduction edge isn't a threefold level that lies clear of the other bands, so it gets no split-off energy.", "Spins at the valence edge: the band's two branches lie within 1 meV of each other. At Γ the level is fourfold, or nearly, so no one linear coefficient describes it.", "Spins at the conduction edge: the band's two branches lie within 1 meV of each other. Near X they have no splitting that is linear in k, or one with a coefficient under 0.05 eV Å."]}, "run_times": {"this_property": ["r²SCAN+SOC single point with band energies (10 atoms, 4×4×4 k-mesh, with a search for the band edges over many further k-points): 16 s on 16 vCPUs (AMD EPYC)."]}}